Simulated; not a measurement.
{"material": "Pd₅Bi₂ with Cu on 8 of 20 Pd sites", "family": "alloyed compounds of solder joints and wire bonds", "design": {"compound": "Pd5Bi2", "pad_additive": "Cu", "pad_percent": 40, "solder_additive": "none", "solder_percent": 10}, "formula": "Pd3Cu2Bi2", "started_from": "a structure of the plain compound from a list of calculated crystals, which a learned potential may have relaxed", "space_group_of_that_start": "C2/m", "method": "r²SCAN, at 0 K, with the cell and atoms relaxed and without spin–orbit coupling", "check_against_measurements": {"summary": "For plain compounds the change of volume passed its check against diffraction, where differences between two missed by 1.6 percentage points (root mean square, 106 crystals), or 2.1 for those of Fe and Co (19). So did an additive's effect on it in alloys without Fe or Co, missing by 0.8 in 10 series. The heat was compared with calorimetry on 52 crystals, and on 11 additions, whose effects it missed by 3.7 kJ for each mole of atoms, against a bar of 2.5, and the energy above rivals is unchecked.", "properties": {"change of volume": {"bar": "missed, with an error in an additive's effect of 1.01 percentage points in alloys with Fe or Co, the only ones that missed, against a bar of 1 and 1.7 for predicting no change", "least_change_taken_as_resolved": "2.2 percentage points"}, "heat of reaction": {"bar": "missed, with an error in a change of 11 kJ for each mole of atoms, against a bar of 8 and 27 for predicting no change", "least_change_taken_as_resolved": "11.1 kJ/mol of atoms"}}}, "warnings": "The compound is in the lowest of the ordered structures that were tried, which isn't always the one that is known, and it may form only when hot or under pressure. Most measured compounds of Cu, Ni, Fe and Co give out more heat than is calculated, so a positive heat needn't mean that one doesn't form. The rivals are the elements and a list of binary compounds, calculated in the same way, with no solid solutions or ternary compounds. Phonons aren't tested.", "volume_change_on_forming_from_the_solid_elements_percent": -12.79, "heat_of_formation_kJ_per_mole_of_atoms": -11.69, "energy_above_its_rivals_kJ_per_mole_of_atoms": 10.03, "rivals_lowest_mixture_by_shares_of_the_atoms": {"Cu3Pd": 0.381, "Pd5Bi2": 0.111, "PdBi": 0.508}, "largest_move_of_an_atom_on_relaxing_angstrom": 0.5, "largest_strain_of_the_cells_shape_percent": 5.3, "passes_the_test_of_stability": false, "test_of_stability": "On relaxing, no atom moves by over 0.6 Å and the cell's shape strains by at most 12%. The crystal also lies at most 5 kJ for each mole of atoms above its rivals, or, if the compound without additives already lies above its own rivals, at most 5 kJ more than that.", "volume_cubic_angstrom_per_atom": 17.612, "density_g_per_cm3": 11.641, "structure_before_relaxing": {"cell_angstrom": [[7.0657, -2.8991, 0.0], [7.0657, 2.8991, 0.0], [-3.0754, 0.0, 5.9791]], "symbols": ["Bi", "Bi", "Bi", "Bi", "Pd", "Pd", "Pd", "Pd", "Pd", "Pd", "Cu", "Cu", "Cu", "Cu"], "fractional_positions": [[0.40059, 0.40059, 0.09645], [0.59941, 0.59941, 0.90355], [0.13061, 0.13061, 0.35728], [0.86939, 0.86939, 0.64272], [0.47644, 0.97846, 0.76644], [0.02154, 0.52356, 0.23356], [0.52356, 0.02154, 0.23356], [0.97846, 0.47644, 0.76644], [0.25079, 0.74921, 0.5], [0.74921, 0.25079, 0.5], [0.9042, 0.9042, 0.08973], [0.0958, 0.0958, 0.91027], [0.6331, 0.6331, 0.36185], [0.3669, 0.3669, 0.63815]]}, "structure_after_relaxing": {"cell_angstrom": [[7.0493, -3.0606, 0.092], [7.0493, 3.0606, 0.092], [-2.9898, -0.0, 5.6754]], "symbols": ["Bi", "Bi", "Bi", "Bi", "Pd", "Pd", "Pd", "Pd", "Pd", "Pd", "Cu", "Cu", "Cu", "Cu"], "fractional_positions": [[0.39145, 0.39145, 0.09295], [0.60855, 0.60855, 0.90705], [0.10975, 0.10975, 0.3129], [0.89025, 0.89025, 0.6871], [0.48254, 0.98257, 0.73409], [0.01743, 0.51746, 0.26591], [0.51746, 0.01743, 0.26591], [0.98257, 0.48254, 0.73409], [0.25027, 0.74973, 0.5], [0.74973, 0.25027, 0.5], [0.87422, 0.87422, 0.11151], [0.12578, 0.12578, 0.88849], [0.62718, 0.62718, 0.36566], [0.37282, 0.37282, 0.63434]]}, "additives_sites": "One ordered arrangement, the lowest that the learned potential PET-MAD found on relaxing candidates. It also gave the starting volume.", "unused_percentage": "Where the design's additive is \"none\", nothing is added, and the percentage beside it has no effect.", "run_times": ["search of arrangements with the learned potential PET-MAD (28 atoms): 238 s on 16 vCPUs (Intel Xeon).", "r²SCAN relaxation of the cell, 2 runs (14 atoms): 310 to 372 s each on 16 vCPUs (AMD EPYC, Intel Xeon).", "r²SCAN bands in the DFT code (14 atoms): 28 s on 16 vCPUs (AMD EPYC)."]}